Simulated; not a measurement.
{"formula": "Rb2GeB4O9", "space_group": "P2_1", "property": "relaxed structure and formation energy", "method": {"name": "r²SCAN", "program": "dft", "known_error": "On oxides and halides in our tests, it missed measured formation enthalpies by 0.07 eV per atom and volumes by 1% on average. Its competing phases and elements may have used any of our builds. Put on one zero, their energies agreed within 0.13 meV per atom in nine of ten, but about one magnetic run in fifty ended in another state."}, "notes": ["A learned potential took the relaxation's first steps, and DFT finished it. No distortion of lower symmetry was looked for, except any that an order of spins or orbitals brings, so the crystal may be unstable against one.", "The hull is built from a list of measured and predicted phases of these elements, in the same method. Most of those were relaxed by a learned potential and then loosely by DFT, which in a few left the potential's cell as it was.", "A label such as Rb1 counts that element's sites, in the structure's order.", "The formation energy is relative to bcc Rb, diamond Ge, α-rhombohedral B and O₂ molecules.", "Our list of phases has no other structure of this formula, so none was compared.", "The gap in r²SCAN is typically 20 to 30% too narrow, by our tests."], "structure": {"cell": {"a": 6.623, "b": 9.941, "c": 13.247, "beta": 90.39}, "sites": [["Rb", "2a", 0.2069, 0, 0.1266], ["Rb", "2a", 0.2456, 0.7248, 0.3843], ["Rb", "2a", 0.2719, 0.7218, 0.8643], ["Rb", "2a", 0.2787, 0.9426, 0.6182], ["Ge", "2a", 0.2424, 0.2161, 0.3699], ["Ge", "2a", 0.2553, 0.2257, 0.8837], ["B", "2a", 0.0062, 0.5281, 0.1754], ["B", "2a", 0.0985, 0.5527, 0.6613], ["B", "2a", 0.1578, 0.39, 0.0442], ["B", "2a", 0.1634, 0.4115, 0.5157], ["B", "2a", 0.3063, 0.3907, 0.2074], ["B", "2a", 0.3637, 0.4173, 0.7447], ["B", "2a", 0.4303, 0.5495, 0.5934], ["B", "2a", 0.4559, 0.5297, 0.0754], ["O", "2a", 0.0155, 0.9754, 0.9195], ["O", "2a", 0.0224, 0.4637, 0.5792], ["O", "2a", 0.0643, 0.1314, 0.2967], ["O", "2a", 0.0826, 0.3095, 0.9591], ["O", "2a", 0.0916, 0.3115, 0.4531], ["O", "2a", 0.1169, 0.1332, 0.7932], ["O", "2a", 0.1419, 0.4825, 0.2448], ["O", "2a", 0.1696, 0.4614, 0.7464], ["O", "2a", 0.2336, 0.3087, 0.1253], ["O", "2a", 0.2657, 0.6331, 0.6264], ["O", "2a", 0.3159, 0.4854, 0.0073], ["O", "2a", 0.3589, 0.4542, 0.5122], ["O", "2a", 0.3909, 0.3123, 0.2894], ["O", "2a", 0.4028, 0.1248, 0.4495], ["O", "2a", 0.4158, 0.1287, 0.9609], ["O", "2a", 0.4294, 0.3208, 0.8133], ["O", "2a", 0.4744, 0.4813, 0.1711], ["O", "2a", 0.494, 0.9637, 0.3203]], "relaxed_in": "r²SCAN", "before_relaxation": {"source": "a measured one from the Crystallography Open Database", "space_group": "P2_1", "cell": {"a": 6.611, "b": 9.95, "c": 13.216, "beta": 90.38}, "sites": [["Rb", "2a", 0.2099, 0, 0.1261], ["Rb", "2a", 0.246, 0.7267, 0.3809], ["Rb", "2a", 0.2691, 0.7225, 0.8652], ["Rb", "2a", 0.2776, 0.9447, 0.6176], ["Ge", "2a", 0.2438, 0.2178, 0.3702], ["Ge", "2a", 0.255, 0.2272, 0.8823], ["B", "2a", 0.0088, 0.5287, 0.1734], ["B", "2a", 0.0964, 0.5541, 0.6619], ["B", "2a", 0.1608, 0.3915, 0.0451], ["B", "2a", 0.1659, 0.4095, 0.515], ["B", "2a", 0.3075, 0.3917, 0.2088], ["B", "2a", 0.3605, 0.4173, 0.744], ["B", "2a", 0.4302, 0.551, 0.5924], ["B", "2a", 0.4563, 0.5289, 0.0768], ["O", "2a", 0.0108, 0.9777, 0.9197], ["O", "2a", 0.0228, 0.4655, 0.5775], ["O", "2a", 0.0679, 0.1291, 0.2977], ["O", "2a", 0.0852, 0.3121, 0.9581], ["O", "2a", 0.0943, 0.3135, 0.4526], ["O", "2a", 0.1143, 0.1323, 0.7945], ["O", "2a", 0.1408, 0.4813, 0.2445], ["O", "2a", 0.1654, 0.4629, 0.7455], ["O", "2a", 0.2345, 0.3102, 0.124], ["O", "2a", 0.2637, 0.6337, 0.6268], ["O", "2a", 0.3179, 0.4851, 0.0077], ["O", "2a", 0.3574, 0.4542, 0.5133], ["O", "2a", 0.3921, 0.3116, 0.2896], ["O", "2a", 0.4039, 0.1273, 0.4494], ["O", "2a", 0.4142, 0.1306, 0.9592], ["O", "2a", 0.4274, 0.3205, 0.8115], ["O", "2a", 0.475, 0.4829, 0.1724], ["O", "2a", 0.4934, 0.9666, 0.3199]]}}, "values": {"formation_energy_eV_per_atom": -2.428, "energy_above_hull_meV_per_atom": 0, "cohesive_energy_eV_per_atom": 5.91, "band_gap_eV": 4.89, "gap_is_direct": true, "least_direct_gap_eV": 4.89, "density_g_per_cm3": 3.28, "volume_Å3_per_atom": 13.63, "magnetic_order": "none", "dimensions_of_bonding": 3, "is_polar": true, "nearest_neighbours_Å": {"B–O": 1.36, "Ge–O": 1.74, "Rb–O": 2.78}, "neighbours": {"Rb1": "8 O at 2.78 to 3.20 Å [1 more O at 3.64 Å]", "Rb2": "9 O at 3.01 to 3.53 Å [1 more O at 3.73 Å]", "Rb3": "11 O at 3.03 to 3.46 Å [1 more O at 3.88 Å]", "Rb4": "9 O at 2.82 to 3.36 Å [2 more O at 3.91 to 4.00 Å]", "Ge1 and Ge2": "4 O at 1.74 to 1.77 Å [GeO₄ tetrahedron, angles 102 to 120°]", "B1, B4, B6 and B8": "3 O at 1.36 to 1.39 Å", "B2, B3, B5 and B7": "4 O at 1.43 to 1.52 Å", "O1, O2, O7, O8, O12, O17 and O18": "2 B at 1.36 to 1.52 Å (116 to 118° apart) and 2 Rb at 2.97 to 3.36 Å", "O3, O4, O13 and O16": "1 B at 1.39 to 1.47 Å, 1 Ge at 1.74 to 1.76 Å (B–O–Ge 119 to 123°) and 2 Rb (1 at 2.78 to 3.10 and 1 at 3.16 to 3.53 Å)", "O5, O6, O14 and O15": "1 B at 1.38 to 1.45 Å, 1 Ge at 1.75 to 1.77 Å (B–O–Ge 119 to 125°) and 2 Rb at 2.90 to 3.47 Å", "O9 and O10": "2 B at 1.43 to 1.44 Å (111° apart) and 3 Rb at 3.07 to 3.46 Å", "O11": "2 B at 1.36 and 1.50 Å (118° apart) and 1 Rb at 3.03 Å"}, "shortest_distances_of_other_pairs_Å": {"Rb–B": 3.37, "Rb–Rb": 3.78, "Rb–Ge": 3.88}, "lowest_mixture_of_other_formulas": [{"formula": "Rb4Ge3B6O17", "space_group": "Cc", "share_of_atoms": 0.625, "formation_energy_eV_per_atom": -2.334, "structure_is_from": "the Materials Project"}, {"formula": "RbB3O5", "space_group": "P2_12_12_1", "share_of_atoms": 0.375, "formation_energy_eV_per_atom": -2.583, "structure_is_from": "the Materials Project"}], "energy_above_that_mixture_meV_per_atom": 0}, "measured": ["Measured at an unlisted temperature: a = 6.611 Å, b = 9.950 Å, c = 13.216 Å and β = 90.38° (Zhang et al., Inorganic Chemistry, 2011; COD 4324556). The relaxed volume is 0.3% larger. In the measured cell, the relaxed fractional coordinates put every atom within 0.05 Å of its measured place.", "Measured: volume 13.58 Å³/atom (293 K, diffraction)."], "notes_on_the_results": {"notes": ["Through its 4 O, each Ge shares corners with 4 B. Through its 3 to 4 O, each B shares corners with 1 Ge and 2 to 3 B (B–O–B 111 to 118°). That count leaves out Rb.", "The relaxed crystal is itself among the listed phases, one from the Materials Project, and the Materials Project or the COD lists a sample in its space group.", "No moments survive from a start with parallel spins.", "The band gap is direct, at Γ. The valence bands are as high at the zone-boundary point k = (0, 0, 0.5), to within 0.01 eV. Here k is in the reciprocal axes of the conventional cell."]}, "run_times": {"relaxation_and_ground_state": ["The learned potential PET-MAD, first guess at the structure, which DFT may not use (64 atoms): 32 s on 4 vCPUs (AMD EPYC).", "r²SCAN single point, 2 runs (64 atoms): 30 s (12 k-points, spin-polarised) and 35 s (48 k-points) on 16 vCPUs (AMD EPYC).", "r²SCAN relaxation (64 atoms, 12 k-points, 5 steps): 21 s on 16 vCPUs (AMD EPYC).", "r²SCAN single point with band energies, 2 runs (64 atoms, 12 k-points): 37 s (bands at 26 k-points) and 52 s (bands at 62 k-points) on 16 vCPUs (AMD EPYC).", "Together these used 49 vCPU-minutes."]}}